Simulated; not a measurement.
{"formula": "C6H8BrNO", "space_group": "P2_1/c", "property": "spin–orbit splittings at the band edges", "method": {"name": "r²SCAN with spin–orbit coupling", "program": "dft", "known_error": "In our tests on 11 semiconductors with no atom heavier than tellurium, r²SCAN's split-off energies were typically 5% under the measured ones (in Carrier and Wei, arXiv:cond-mat/0403409), while its gaps are usually too narrow, and its spin splittings have had only one test against measurement (Sakano et al., arXiv:1205.3005)."}, "notes": ["The bands, and so the gap, were made self-consistent with spin–orbit coupling, with no atom moved.", "The crystal has an inversion, which with time reversal keeps every level twofold, so no band's spins are split.", "Coordinates of k are in the reciprocal axes of the conventional cell.", "The remaining notes are on the crystal's structure and ground state.", "In a crystal of molecules, the gap in r²SCAN+rVV10 was typically 35 to 45% narrower than by G₀W₀ in our tests."], "values": {"r²SCAN_gap_without_the_coupling_eV": 3.99, "r²SCAN_gap_with_the_coupling_eV": 3.99, "valence_top_at": "near k = (0.04, 0, 0.25)", "conduction_bottom_at": "near k = (0.5, 0.35, 0)", "valence_spin_splitting_meV": 0, "valence_spin_splitting_coefficient_α_eV_Å": 0, "conduction_spin_splitting_meV": 0, "conduction_spin_splitting_coefficient_α_eV_Å": 0}, "structure": {"cell": {"a": 7.408, "b": 6.158, "c": 16.823, "beta": 111.46}, "sites": [["C", "4e", 0.1725, 0.1152, 0.2106], ["C", "4e", 0.1715, 0.1114, 0.2931], ["C", "4e", 0.2451, 0.2019, 0.6847], ["C", "4e", 0.2413, 0.2135, 0.8477], ["C", "4e", 0.3159, 0.0243, 0.7374], ["C", "4e", 0.3122, 0.0311, 0.8196], ["H", "4e", 0.119, 0.5204, 0.6674], ["H", "4e", 0.1171, 0.5304, 0.8152], ["H", "4e", 0.1237, 0.2291, 0.0564], ["H", "4e", 0.2406, 0.2162, 0.912], ["H", "4e", 0.2495, 0.0389, 0.5769], ["H", "4e", 0.3701, 0.2225, 0.0975], ["H", "4e", 0.3693, 0.6186, 0.2153], ["H", "4e", 0.3339, 0.6472, 0.4183], ["O", "4e", 0.3794, 0.646, 0.3699], ["N", "4e", 0.2477, 0.1974, 0.5985], ["Br", "4e", 0.2169, 0.7108, 0.5182]], "relaxed_in": "r²SCAN+rVV10", "starting_structure": "a measured one from the Crystallography Open Database"}, "ground_state": {"method": "r²SCAN+rVV10", "program": "dft", "energy_above_hull_meV_per_atom": 165, "magnetic_order": "none"}, "notes_on_the_results": {"notes": ["Without the coupling, neither edge is a threefold level that lies clear of the other bands, so no split-off energy is given."]}, "run_times": {"this_property": ["r²SCAN single point, 2 runs (68 atoms): 6 s (18 k-points) and 10 s (60 k-points) on 16 vCPUs (AMD EPYC).", "r²SCAN single point with band energies, 3 runs (68 atoms, 18 k-points): from 7 s (bands at 9 k-points) to 14 s (bands at 45 k-points) on 16 vCPUs (AMD EPYC), summing to 30 s.", "r²SCAN+SOC single point with band energies (68 atoms, 18 k-points, with a search for the band edges over many further k-points): 30 s on 16 vCPUs (AMD EPYC).", "Together these used 20 vCPU-minutes."]}}